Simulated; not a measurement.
{"formula": "Cu2RhF6", "space_group": "Pnnm", "property": "magnetic ground state among collinear orders", "method": {"name": "r²SCAN+U (U = 3 eV on Cu)", "program": "dft", "known_error": "It can choose the wrong order, or give one to a crystal that really has none, and on three antiferromagnets of divalent Cu in our tests, r²SCAN with a U made the strongest coupling 1.3 to 1.9 times the measured one. Its competing phases and elements may have used one too. Put on one zero, their energies agreed within 0.13 meV per atom in nine of ten, but about one magnetic run in fifty ended in another state."}, "notes": ["The moments are spins alone, and a site's is that within a sphere whose radius is about 0.4 of its atom's shortest bond.", "A label such as F1 counts that element's sites, in the structure's order."], "caution": "Some of these results are doubtful; see the notes after them.", "structure": {"cell": {"a": 4.699, "b": 5.628, "c": 8.721}, "sites": [["Cu", "4e", 0, 0, 0.1855], ["Rh", "2c", 0, 0.5, 0], ["F", "4g", 0.1788, 0.1777, 0], ["F", "8h", 0.2427, 0.6457, 0.1619]], "relaxed_in": "r²SCAN+U (U = 3 eV on Cu)", "starting_structure": "a calculated one from the Alexandria database"}, "values": {"magnetic_order": "ferromagnetic", "kind_of_order_is_decided_in_this_method": false, "net_moment_μB_per_formula_unit": 1.0, "magnetisation_T": 0.1, "site_moments_μB": {"Cu": 0.44, "Rh": -0.04, "F1": 0.04}, "spin_polarisation_at_fermi_level_percent": -100, "whole_band_gap_of_the_insulating_spin_eV": 2.52, "list_of_orders": [{"order": "parallel spins", "energy_meV_per_magnetic_atom": 0}, {"order": "spins opposed in none of the Cu–Cu pairs at 3.24 Å, half at 3.83 Å and all at 5.48 Å", "energy_meV_per_magnetic_atom": 1.7}, {"order": "spins opposed in none of the Cu–Cu pairs at 3.24 Å, all at 3.83 Å and none at 5.48 Å", "energy_meV_per_magnetic_atom": 2.0}, {"order": "spins opposed in none of the Cu–Cu pairs at 3.24 Å, half at 3.83 Å and none at 5.48 Å", "energy_meV_per_magnetic_atom": 2.1}, {"order": "spins opposed in all of the Cu–Cu pairs at 3.24 Å, half at 3.83 Å and none at 5.48 Å", "energy_meV_per_magnetic_atom": 35}]}, "ground_state": {"method": "r²SCAN+U", "program": "dft", "energy_above_hull_meV_per_atom": 106}, "notes_on_the_results": {"notes": ["By their coarse meshes of k-points, the list's energies can be several meV off.", "The polarisation is averaged over about 0.1 eV, and is negative since it favours the minority spin.", "The magnetic order is undecided, since the lowest states are too close to rank with confidence. One of them has opposed spins and no net moment, and the values are for another.", "This is the lowest state found from 13 collinear starts. The list's distances and energies, per Cu, are from rougher runs with fewer k-points, on the structure relaxed from parallel spins. With the full k-points, and relaxed only where that promised a gain, the best other state lies 1.7 meV per Cu higher. The list leaves out further states, from +39 up.", "The electrons with a U may settle in several states, and this is the lowest that a search found in this cell.", "It is a half-metal, with its gap in the majority spin.", "The crystal comes out as a metal with its U, which suits insulators: a U favours moments, and an order of charges or orbitals that would open a gap can be missed."]}}